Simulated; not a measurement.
{"formula": "ScMg2Al", "space_group": "Pmmm", "property": "optical response and colour of a metal", "method": {"name": "r²SCAN", "program": "dft", "known_error": "In our tests on 21 metals, its reflectance near 633 nm missed the measured one by 4 percentage points in the median, but by 19 to 28 in copper, TiN and AuAl₂, and in an earlier test by 38 in VN."}, "notes": ["The spectrum is that of independent particles, without local fields or spin–orbit coupling. The free electrons' damping isn't calculated, but taken as 0.1 eV. The transitions between bands are smeared by 0.1 eV, and their lifetimes, which would smooth peaks and dips, are left out.", "A reflectance is a flat surface's at normal incidence, and the colour is that of its mirror reflection in daylight. They and ε are means over polarisations. The film is free-standing and has that mean ε, and the sunlight is AM1.5G. The sphere is far smaller than the wavelength, and a value for a range is a mean over photon energy. The dip is the lowest clear local minimum from 390 to 750 nm, and its place is only rough.", "The lowest plasmon is taken as the first energy at which ε₁ rises through zero with an ε₂ under 2, or under 5 if that zero is sharp. The strongest peak of energy loss can lie far higher. Over 8 eV ε₁ often grazes zero, so the plasmon can be many eV wide, and another zero could have counted. Its energy hasn't been tested against measurement."], "values": {"unscreened_plasma_energy_of_free_electrons_eV": 5.05, "least_unscreened_plasma_energy_over_polarisations_eV": 4.11, "polarisation_of_plasmon_and_onset": "along a", "lowest_plasmon_eV": 12.88, "interband_onset_eV": null, "reflectance_percent": {"450 nm": 52, "550 nm": 58, "633 nm": 60, "650 nm": 61}, "permittivity_at_633_nm": {"ε1": -3.4, "ε2": 20}, "dip_in_reflectance": {"wavelength_nm": 390, "reflectance_percent": 50}, "interband_ε2": {"0.5 eV": 33, "0.75 eV": 37, "1 eV": 26, "1.25 eV": 24, "1.5 eV": 19, "2 eV": 19, "3 eV": 12, "5 eV": 7.2}, "plasmonic_quality_−ε1/ε2_at_633_nm": 0.17, "colour_CIELAB": {"L*": 80, "a*": 0, "b*": 4, "C*": 4}, "sunlight_absorbed_by_an_opaque_piece_percent": 39, "daylight_through_a_10_nm_film_percent": 24, "width_of_hyperbolic_range_eV": 0.0, "absorption_of_a_small_sphere_in_water_um2_per_um3": {"400 to 700 nm": 18, "700 to 1350 nm": 4.9}, "mean_interband_ε2_from_800_to_2500_nm": 28}, "structure": {"cell": {"a": 4.016, "b": 4.441, "c": 4.601}, "sites": [["Sc", "1a", 0, 0, 0], ["Mg", "1d", 0.5, 0, 0.5], ["Mg", "1g", 0, 0.5, 0.5], ["Al", "1f", 0.5, 0.5, 0]], "relaxed_in": "r²SCAN", "starting_structure": "a calculated one from the Alexandria database"}, "ground_state": {"method": "r²SCAN", "program": "dft", "energy_above_hull_meV_per_atom": 39, "magnetic_order": "none"}, "notes_on_the_results": {"notes": ["The free electrons' plasma energy is 5.05 eV (6.2 along a, 4.7 along b and 4.1 along c). The plasmon is given for light polarised along a, where the crystal conducts best. With the transitions between bands, the lowest plasmon lies at 12.88 eV, where that polarisation's ε₁ rises through zero and ε₂, with the free electrons' part, is 0.09.", "Up to 8 eV, the mean ε₂ of the transitions between bands has a local peak of 40 at 0.6 eV. For light polarised along a, the ε₂ of the transitions between bands is already over 1 at 0.3 eV, the lowest energy that is looked at, so no onset is given. A clear window, in which it stays under 1 just above the plasmon, is looked for only where the plasmon lies under 5 eV.", "At 633 nm, by axis, ε is −9.5 + 12i along a, −4.6 + 17i along b and 4.0 + 30i along c. Depending on the polarisation, it reflects 65% along a, 57% along b and 58% along c, a contrast of 9 points by the unrounded values.", "The absorption of a small sphere of it in water has no strong, clear peak between 0.5 and 5 eV, but rises to 63 μm² per μm³ by 5 eV. The sphere's plasmon needs ε₁ near −3.5 and a small ε₂.", "From 0.99 eV to 2.14 eV, ε₁ is negative for one polarisation and positive for another. But to count as hyperbolic it has to be larger in size than ε₂ in both, and no such range is 0.05 eV wide. Within that stretch it comes nearest at 1.60 eV, where ε is −15 + 14i along a, −4.6 + 24i along b and 17 + 21i along c."]}, "run_times": {"this_property": ["r²SCAN single point with independent-particle optics (4 atoms, 720 k-points, 360-point k-mesh for the optics, 49 bands, k·p interpolation between the k-points): 28 s on 4 vCPUs (AMD EPYC)."]}}